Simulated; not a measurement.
{"formula": "Si2(CN2)N2", "space_group": "Aea2", "property": "point defect", "of": {"defect": "P on N's site", "site": ["N", "8b", 0.0286, 0.0856, 0.0551]}, "method": {"name": "HSE06 supercell at one k-point, with the atoms relaxed from where r²SCAN left them after a search in PBEsol, and corrected for its size, with r²SCAN's changes of energy in a larger supercell of 168 atoms", "program": "VASP 6.6.1, with our DFT code for the band gap and the permittivities, and pydefect 0.10.1 for the correction", "known_error": "This sort of defect wasn't checked systematically, but donors' levels deeper than 0.1 eV were 0.3 eV from measured ones on average, and anion vacancies' 0.5 eV; those tests had no larger supercell and no relaxation in the hybrid."}, "notes": ["An electron that might trap itself beside it wasn't sought. Only the nearest neighbours are listed, so longer bonds may be left out. An element's sites are numbered in the order in which the structure lists them.", "The remaining notes are on the crystal's structure and ground state.", "The gap in r²SCAN is typically 20 to 30% too narrow, by our tests."], "caution": "Some of these results are doubtful; see the notes after them.", "structure": {"cell": {"a": 5.469, "b": 13.925, "c": 4.85}, "sites": [["Si", "8b", 0.0971, 0.2023, 0], ["C", "4a", 0, 0, 0.0489], ["N", "8b", 0.0286, 0.0856, 0.0551], ["N", "8b", 0.1257, 0.2281, 0.6543]], "relaxed_in": "r²SCAN", "starting_structure": "a calculated one from the Materials Project"}, "values": {"host_band_gap_eV": 5.79, "stable_charges": null, "transition_levels": [{"charges": "+2/+1", "above_valence_band_eV": 1.03, "below_conduction_band_eV": 4.76}, {"charges": "+1/0", "above_valence_band_eV": 1.16, "below_conduction_band_eV": 4.63}, {"charges": "0/-2", "above_valence_band_eV": null, "below_conduction_band_eV": null}]}, "ground_state": {"method": "r²SCAN", "program": "our DFT code", "energy_above_hull_meV_per_atom": 85, "magnetic_order": "none"}, "notes_on_the_results": {"notes": ["Charges from +2 to −4 were calculated, in a supercell of 84 atoms whose images lie 10.9 Å apart. There, at one mean-value k-point, away from Γ, VASP relaxed 58 defect structures with PBEsol, and then, with r²SCAN, the best at each charge that the defect held. A relaxation stops, often at its first step in the second functional, once it is predicted to gain under 4 meV more in the first or 8 meV in the second, and that gain is counted. One that runs out of steps may have up to 50 meV left. The size correction (after Kumagai and Oba) uses a static permittivity of 4.9 to 8.8 by axis. Each of two sites of N had its own search through the charges. The numbers here are for the site N1, on which the defect costs least in r²SCAN, to within 0.1 eV, in mid-gap.", "VASP then relaxed the perfect cell and seven of the defect's structures in HSE06, on the same lattice. The perfect cell's atoms moved by up to 0.02 Å, which gained 0.03 eV, and the defect's structures were given the same moves beforehand. The valence-band top is the perfect cell's highest level, moved by r²SCAN's step from its k-point to the true top. The gap of 5.79 eV is HSE06's by our DFT code on r²SCAN's structure, plus the 0.02 eV by which relaxing widened it at the cell's k-point.", "The study in r²SCAN has these doubts. At a charge of −2, but for the move of the conduction-band bottom to HSE06's, electrons are bound hardly more deeply than in the perfect crystal, if at all, and may lie on the host. So that charge isn't counted. Whether a charge more negative than 0 is stable isn't known, since that turns on an energy that this method can't give. The hybrid started only from its structures, so a level beside a charge of −2 isn't settled here either.", "With r²SCAN, VASP also relaxed the states that are stable or nearly so in a larger supercell, of 168 atoms whose images lie 13.9 Å apart, and corrected them likewise. That changed their energies by +0.04 eV at +2, −0.01 eV at +1, −0.01 eV at 0, +0.01 eV at −1, +0.03 eV at −2 and +0.16 eV at −3. HSE06 wasn't run in that cell, and its energies at those charges are given the same changes.", "As the Fermi level rises through the gap, the defect's charge seems to go from +2 to +1, then 0, then −2. (+2/+1) lies 1.03 eV above the valence-band top and 4.76 eV below the conduction-band bottom. (+1/0) lies 1.16 eV above the valence-band top and 4.63 eV below the conduction-band bottom. (0/−2) isn't settled, and came out 4.26 eV above the valence-band top and 1.53 eV below the conduction-band bottom. It takes more than one electron at once (negative U), and there the charge −1 lies 0.23 eV higher.", "Counting from the valence-band top, the study from r²SCAN's energies, in HSE06's gap of 5.77 eV on r²SCAN's structure, has (+2/+1) at 0.86 eV; (+1/0) at 1.18 eV; (0/−2) at 4.27 eV. Not all of that study's levels are settled.", "At a charge of 0, it has 1 C at 1.64 Å and 1 Si at 2.18 Å, where N had 1 C at 1.20 Å and 1 Si at 1.69 Å, and lies 0.9 Å off the site. At a charge of +1, with one unpaired electron and 73% of the atoms' spin on one P and one N, it has 1 C at 1.68 Å and 1 Si at 2.29 Å, where N had 1 C at 1.20 Å and 1 Si at 1.69 Å, and lies 1.1 Å off the site. At a charge of −2, it has 1 C at 1.78 Å and 1 Si at 2.15 Å, where N had 1 C at 1.20 Å and 1 Si at 1.69 Å, and lies 0.5 Å off the site, and one C atom has moved 1.3 Å off its site. At a charge of +2, it has 1 C at 1.75 Å, 1 N at 1.80 Å and 1 Si at 2.32 Å, where N had 1 C at 1.20 Å and 1 Si at 1.69 Å, and lies 1.4 Å off the site, and one N atom has moved 0.7 Å towards the defect's site.", "At a charge of −4 it can rearrange, but the best such structure that was found misses being stable by 0.64 eV where it comes nearest: it has 1 C at 1.72 Å and 1 Si at 2.19 Å, where N had 1 C at 1.20 Å and 1 Si at 1.69 Å, and lies 1.3 Å off the site, and one C atom has moved 1.5 Å off its site.", "The defect's own relaxation in HSE06 gained 0.03 eV at +2, 0.03 eV at +1, 0.02 eV at 0, 0.02 eV at −1, 0.03 eV at −2, 0.03 eV at −3 and 0.03 eV at −4.", "The following capture's numbers are only for information, and aren't settled, since one of its two states isn't counted as stable. At a charge of −2 the defect can capture a hole from the valence-band top, which frees 4.02 eV. The atoms then move, by 7.1 amu^½ Å in mass-weighted distance, and give 1.21 eV to phonons, so the emission peaks at 2.82 eV. Of that relaxation, 0.18 eV is the correction for the cell's size, mostly for the ions' polarisation beyond it. The motion and its forces are only those within the cell. By the forces that set off that motion, the phonons' mean energy is 57 meV, and so the Huang–Rhys factor is 21. That makes the band 0.62 eV wide at half its height in the cold, and 0.69 eV at 300 K. The two states' parabolas cross 1.6 eV up, which is the classical barrier to capture without light. Any error in HSE06's gap passes into these energies. This capture is at the level (−1/−2), 4.02 eV above the valence-band top and 1.77 eV below the conduction-band bottom. That isn't among the levels above, since the state at a charge of −1 misses being stable by 0.23 eV where it comes nearest. In that state, with one unpaired electron and 56% of the atoms' spin on one C, it has 1 C at 1.71 Å and 1 Si at 2.14 Å, where N had 1 C at 1.20 Å and 1 Si at 1.69 Å, and lies 0.8 Å off the site.", "At a charge of −4 at least one starting structure didn't settle, or rearranged the whole cell, and is left out.", "The levels on the other site are only for information, and are from r²SCAN's energies in the first supercell, counted from HSE06's valence-band top. On N2 it costs 0.59 eV more in mid-gap, and has (+1/0) at 0.83 eV; (0/−2) at 4.95 eV.", "The charge +1 is stable by only 0.06 eV, which is within this method's error, so it may not be stable at all. HSE06 often makes so wide a gap too narrow, by a few tenths of an eV or, in the widest, by over 2 eV, so levels may lie further from one edge or both than is given, and one just inside the true gap may be missed."]}, "run_times": {"this_property": ["Our DFT code, r²SCAN single point (14 atoms, 75 k-points): 8 s on 4 vCPUs (AMD EPYC).", "Our DFT code, HSE06 single point with band energies (14 atoms, 36 k-points, bands at 5 k-points): 26 s on 16 vCPUs (AMD EPYC).", "Our DFT code, r²SCAN single point with band energies (14 atoms, 144 k-points, bands at 4 k-points): 12 s on 4 vCPUs (AMD EPYC).", "Our DFT code, r²SCAN DFPT Γ-point phonons, permittivity and Born charges with their ground state (14 atoms, 75 k-points, 75-point k-mesh for the density and further k-points of its own for the field's response): 12 s on 16 vCPUs (AMD EPYC).", "pydefect, finite-size charge corrections, 81 runs: 1 to 4 s each on 4 vCPUs, summing to 2.9 min.", "Its runs, timed or not, include those on the perfect crystal, and the semilocal search for the defect's structures."]}}